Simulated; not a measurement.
{"formula": "Cu2ZnSiTe2Se2", "space_group": "C2", "property": "Raman spectrum", "method": {"name": "harmonic modes at Γ, from force constants, Born charges and Raman tensors by perturbation theory in r²SCAN, with Placzek's formula for a powder's areas at 532 nm and 300 K, off resonance", "program": "The DFT code, with our own scripts for the modes, their symmetries and their areas", "known_error": "In our tests on 40 insulators, half of 110 measured Raman lines were met within 1.4%, and nine in ten within 7%; the line of largest area was the one that is measured strongest in 8 of 10 crystals (whose spectra we took from memory), and no efficiency was set against a measured one."}, "notes": ["Strongest means of largest area. Widths aren't calculated, and a narrow line may stand taller.", "Only a few kinds of bond are examined in naming a mode's motion, so it may also stretch others.", "Copper's filled 3d levels lie too high in r²SCAN, which often makes the gap far too narrow, so the electrons' response may be several times too large.", "Stability away from Γ wasn't calculated.", "The values leave out spin–orbit coupling.", "The remaining notes are on the crystal's structure and ground state.", "r²SCAN puts Cu's and Ag's filled d levels too high, so such a compound's gap is typically 0.6 to 1.1 eV too narrow, and can close."], "caution": "Some of these results are doubtful; see the notes after them.", "structure": {"cell": {"a": 12.779, "b": 5.76, "c": 5.737, "beta": 115.88}, "sites": [["Cu", "4c", 0.2498, 0, 0.2779], ["Zn", "2a", 0, 0.4869, 0], ["Si", "2b", 0, 0.0264, 0.5], ["Te", "4c", 0.1314, 0.7658, 0.8697], ["Se", "4c", 0.1234, 0.2446, 0.3836]], "relaxed_in": "r²SCAN", "starting_structure": "a calculated one from the Open Quantum Materials Database"}, "values": {"lines_allowed_by_symmetry": 21, "strongest_line_cm-1": 179, "strongest_line_percent_of_area": 27, "strongest_line_efficiency_1e-9_per_cm_per_sr": 8600, "total_efficiency_1e-9_per_cm_per_sr": 32000, "lines": [{"frequency_cm-1": 61, "symmetry": "A", "area_percent_of_strongest": 2, "kinetic_energy_and_motion": "Te 33%, Cu 26%, Zn 23%"}, {"frequency_cm-1": 61, "symmetry": "B", "area_percent_of_strongest": 2, "kinetic_energy_and_motion": "Te 32%, Cu 25%, Zn 24%"}, {"frequency_cm-1": 72, "symmetry": "A", "area_percent_of_strongest": 9, "kinetic_energy_and_motion": "Cu 67%, Te 18%, Se 15%"}, {"frequency_cm-1": 92, "symmetry": "B", "area_percent_of_strongest": 13, "kinetic_energy_and_motion": "Te 40%, Cu 24%, Zn 20%"}, {"frequency_cm-1": 94, "symmetry": "A", "area_percent_of_strongest": 11, "kinetic_energy_and_motion": "Cu 41%, Te 38%"}, {"frequency_cm-1": 96, "symmetry": "B", "area_percent_of_strongest": 2, "kinetic_energy_and_motion": "Se 32%, Zn 26%, Cu 21%"}, {"frequency_cm-1": 148, "symmetry": "B", "area_percent_of_strongest": 3, "kinetic_energy_and_motion": "Cu 74%, Te 17%"}, {"frequency_cm-1": 152, "symmetry": "A", "area_percent_of_strongest": 5, "kinetic_energy_and_motion": "Zn 37%, Te 31%, Cu 26%"}, {"frequency_cm-1": 157, "symmetry": "A", "area_percent_of_strongest": 3, "kinetic_energy_and_motion": "Te 49%, Cu 27%, Se 23%"}, {"frequency_cm-1": 158, "symmetry": "B", "area_percent_of_strongest": 2, "kinetic_energy_and_motion": "Te 44%, Se 33%, Cu 19%"}, {"frequency_cm-1": 159, "symmetry": "B", "area_percent_of_strongest": 7, "kinetic_energy_and_motion": "Cu 32%, Zn 28%, Se 26%; stretches Cu–Se"}, {"frequency_cm-1": 175, "symmetry": "A", "area_percent_of_strongest": 65, "kinetic_energy_and_motion": "Te 42%, Cu 31%, Se 23%"}, {"frequency_cm-1": 178, "symmetry": "B", "area_percent_of_strongest": 24, "kinetic_energy_and_motion": "Te 33%, Zn 31%, Cu 19%"}, {"frequency_cm-1": 179, "symmetry": "A", "area_percent_of_strongest": 100, "kinetic_energy_and_motion": "Se 36%, Te 32%, Cu 19%"}, {"frequency_cm-1": 184, "symmetry": "B", "area_percent_of_strongest": 38, "kinetic_energy_and_motion": "Se 44%, Cu 43%; stretches Cu–Se"}, {"frequency_cm-1": 187, "symmetry": "A", "area_percent_of_strongest": 48, "kinetic_energy_and_motion": "Se 73%"}, {"frequency_cm-1": 200, "symmetry": "B", "area_percent_of_strongest": 9, "kinetic_energy_and_motion": "Se 53%, Zn 36%"}, {"frequency_cm-1": 203, "symmetry": "A", "area_percent_of_strongest": 19, "kinetic_energy_and_motion": "Se 60%, Cu 32%; stretches Cu–Se"}, {"frequency_cm-1": 342, "symmetry": "B", "area_percent_of_strongest": 2, "kinetic_energy_and_motion": "Si 88%"}, {"frequency_cm-1": 346, "symmetry": "A", "area_percent_of_strongest": 2, "kinetic_energy_and_motion": "Si 86%; stretches Si–Se"}, {"frequency_cm-1": 378, "symmetry": "B", "area_percent_of_strongest": 3, "kinetic_energy_and_motion": "Si 84%; stretches Si–Se"}], "optical_modes_by_where_symmetry_allows_them": {"Raman and infrared": "10A + 11B"}, "mean_electronic_permittivity": 9.77}, "ground_state": {"method": "r²SCAN", "program": "dft", "energy_above_hull_meV_per_atom": 37, "magnetic_order": "none"}, "notes_on_the_results": {"notes": ["The line at 175 cm⁻¹ is 65% as strong as the strongest, so the calculation's error could make them change places.", "A spectrum might not resolve the strongest and the line at 177.6 cm⁻¹. As one line, they would have an efficiency of 10752 × 10⁻⁹ per cm and steradian, but only vibrations that symmetry makes equal count as one line here.", "In the vibration at 179 cm⁻¹, with the largest move of an atom taken as 0.1 Å, the first-order changes of length include +0.07 Å for Si–Se (2.33 Å long), −0.03 to +0.02 Å for Cu–Se (2.41 Å long), −0.12 Å for Zn–Se (2.50 Å long), +0.06 Å for Si–Te (2.54 Å long), −0.15 to +0.08 Å for Cu–Te (2.55 Å long) and +0.07 Å for Zn–Te (2.66 Å long).", "With a least direct gap of only 0.72 eV in r²SCAN, the Raman strengths are rough, and in our test a gap of 1.2 eV gave ZnO the wrong strongest line. They grow fast as a gap narrows, so any error in the gap shows in them, and a laser of 2.33 eV that is near the real gap, or above it, gives other strengths, by resonance.", "Polar modes are given at their transverse frequencies, with only the Raman area that is scattered within about 15 cm⁻¹ of those. Their longitudinal and oblique waves scatter at other frequencies, up to 388 cm⁻¹, and are left out of the lines, the total and the shares."]}, "run_times": {"this_property": ["r²SCAN DFPT Γ-point phonons, permittivity and Born charges with their ground state (8 atoms, 200 k-points, further k-points of its own for the field's response): 3.6 min on 16 vCPUs (AMD EPYC).", "r²SCAN DFPT Raman tensors and χ⁽²⁾ with their ground state (8 atoms, 4×4×4 k-mesh, 9×9×9 k-mesh for the density and further k-points of its own for the field's response): 23 min on 16 vCPUs (AMD EPYC).", "Together these used 7.1 vCPU-hours."]}}